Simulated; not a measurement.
{"formula": "MgSiAs2", "space_group": "I-42d", "property": "point defect", "of": {"defect": "Si on As's site"}, "method": {"name": "r²SCAN supercell at one k-point, searched from several starting structures in PBEsol, corrected for its size, and set against HSE06's band edges", "program": "VASP 6.6.1, with our DFT code for the band edges and the permittivity, and pydefect 0.10.1 for the correction", "known_error": "This sort of defect wasn't checked systematically, but donors' levels deeper than 0.1 eV were 0.4 eV from measured ones on average, and anion vacancies' 0.6 eV, and localised holes were up to 0.8 eV too deep; formation energies were 0.5 eV off for Schottky and Frenkel pairs, nearly all in halides, and a like calculation of neutral oxygen vacancies was 0.8 eV off."}, "notes": ["Charges from +1 to −1 were calculated, in a supercell of 48 atoms whose images lie 10.8 Å apart. There, at one k-point, VASP relaxed seven defect structures with PBEsol, and then, with r²SCAN, the best at each charge that the defect held. A relaxation stops, often at its first step in the second functional, once it is predicted to gain under 4 meV more in the first or 8 meV in the second, and that gain is counted. One that runs out of steps may have up to 50 meV left. The size correction (after Kumagai and Oba) uses a static permittivity of 10.7 to 11.0 by axis.", "Only the nearest neighbours are listed, so longer bonds may be left out.", "The remaining notes are on the crystal's structure and ground state.", "The gap in r²SCAN is typically 20 to 30% too narrow, by our tests."], "caution": "Some of these results are doubtful; see the notes after them.", "values": {"host_band_gap_eV": 1.81, "stable_charges": [1, 0, -1], "transition_levels": [{"charges": "+1/0", "above_valence_band_eV": null, "below_conduction_band_eV": null}, {"charges": "0/-1", "above_valence_band_eV": 0.8, "below_conduction_band_eV": 1.01, "kind": "hole localised at the defect"}], "formation_energy_with_fermi_level_at_valence_band_top_eV": {"+1": 1.62, "0": 1.7, "-1": 2.49}, "formation_energy_with_fermi_level_in_mid_gap_eV": 1.59, "growth_for_these_energies": {"favours_the_defect": "most", "chemical_potentials_from_elements_at_0_K_eV": {"Si": 0.0, "As": -0.27}, "in_equilibrium_with": ["elemental Si", "solid Mg₃As₂ from the Materials Project"]}, "opposite_growth": {"chemical_potentials_from_elements_at_0_K_eV": {"Si": -0.28, "As": -0.06}, "in_equilibrium_with": ["solid Mg₃As₂ from the Materials Project", "solid MgAs₄ from the Materials Project"], "adds_to_formation_energy_eV": 0.49}, "unpaired_electrons": {"+1": 0, "0": 1, "-1": 0}}, "structure": {"cell": {"a": 5.917, "c": 10.686}, "sites": [["Mg", "4a", 0, 0, 0], ["Si", "4b", 0, 0, 0.5], ["As", "8d", 0.2865, 0.25, 0.125]], "relaxed_in": "r²SCAN", "starting_structure": "a calculated one from the Materials Project"}, "ground_state": {"method": "r²SCAN", "program": "our DFT code", "energy_above_hull_meV_per_atom": 0, "magnetic_order": "none"}, "notes_on_the_results": {"notes": ["Aligned by the mean electrostatic potential, HSE06's valence-band top lies 0.22 eV below r²SCAN's, and its conduction-band bottom 0.07 eV above r²SCAN's, whose gap is 1.52 eV with the supercell's settings. Unless it is said below, a deep level stays put while those edges move, so its depth changes by that edge's shift.", "The level (+1/0) isn't settled, since if the localised hole comes out too deep, it comes out too near the valence band. The crossing (+1/−1) doesn't depend on that, and lies 0.44 eV above the valence-band top. At the level (0/−1) the hole is localised on a single Si (one with 2 Si neighbours). Its energy is taken from the orbital that it empties, in the distorted cell with that orbital filled, since r²SCAN would spread it out, and moves with the valence-band top from r²SCAN to HSE06. In our tests holes that spread this far over their neighbours came out 0.2 to 0.3 eV too deep in a cell of the usual size.", "At a charge of −1, it has 2 Si at 2.30 Å and 2 Mg at 2.57 Å, where As had 2 Si at 2.36 Å and 2 Mg at 2.62 Å. At a charge of +1, it has 2 Si at 2.32 to 2.39 Å, 1 Mg at 2.65 Å and 1 As at 2.66 Å, where As had 2 Si at 2.36 Å and 2 Mg at 2.62 Å, and lies 0.8 Å off the site. At a charge of 0 the defect has the localised hole. 41% of its orbital is on one Si, with 13% in all on two As nearby. The Si's 2 bonds to Si, of 2.30 Å, lengthen by 0.03 Å.", "The following capture's numbers are only for information, and aren't settled, since the carrier is loosely trapped, and in GaN such a one's emission came out 0.8 eV too low. At a charge of 0 the defect can capture an electron from the conduction-band bottom, which frees 1.01 eV. The atoms then move, by 1.7 amu^½ Å in mass-weighted distance, and give 0.20 eV to phonons, so the emission peaks at 0.81 eV. Of that relaxation, 0.05 eV is the correction for the cell's size, mostly for the ions' polarisation beyond it. The motion and its forces are only those within the cell. By the forces that set off that motion, the phonons' mean energy is 36 meV, and so the Huang–Rhys factor is 5.7. That makes the band 0.20 eV wide at half its height in the cold, and 0.26 eV at 300 K. The two states' parabolas cross 0.81 eV up, which is the classical barrier to capture without light. Any error in HSE06's gap passes into these energies.", "These numbers aren't settled, and are only for information. Counted from the valence-band top, the runs put the level (+1/0) at 0.08 eV."]}, "run_times": {"this_property": ["Our DFT code, r²SCAN single point (8 atoms, 75 k-points): 7 s on 4 vCPUs (Intel Xeon).", "Our DFT code, HSE06 single point with band energies (8 atoms, 75 k-points, bands at 3 k-points): 53 s on 16 vCPUs (Intel Xeon).", "Our DFT code, r²SCAN single point with band energies (8 atoms, 5×5×5 k-mesh, bands at 4 k-points): 11 s on 4 vCPUs (Intel Xeon).", "Our DFT code, r²SCAN DFPT Γ-point phonons, permittivity and Born charges with their ground state (8 atoms, 75 k-points, 144-point k-mesh for the field's response in a reduced basis): 3.8 min on 16 vCPUs (Intel Xeon).", "pydefect, finite-size charge corrections, 12 runs: 2 to 4 s each on 4 vCPUs, summing to 36 s.", "Its runs, timed or not, include those on the perfect crystal, and any on an element, but not those behind its hull of competing phases."]}}